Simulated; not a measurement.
{"formula": "Hf7TiO16", "space_group": "P-1", "property": "large polarons", "method": {"name": "r²SCAN, by Fröhlich's model and Feynman's solution of it, from the band masses, the Born charges and the vibrations at Γ", "program": "dft", "known_error": "In our tests on six simple semiconductors and halides, the electrons' coupling lay within 20% of the value that follows from measurements in five (listed by Devreese, arXiv:cond-mat/0004497) and was half of it in CuCl (whose measured phonon we took from memory), and holes, edges of d or f bands and compounds of Pb, Bi or Po weren't tested."}, "notes": ["Spin–orbit coupling is left out. Where an edge is made of the levels of Hf, other than s levels, it can change that carrier's mass severalfold, and the other values change with the mass.", "Masses are in electron masses, at the polar phonons' energy from each band edge, and α is the Fröhlich coupling. The model leaves out short-range forces, which can trap a carrier whatever its α.", "The remaining notes are on the crystal's structure and ground state.", "In a wide-gap oxide of Ti, V, Nb, Ta, Mo or W, the gap in r²SCAN is typically 0 to 15% below the measured edge of absorption, by our tests."], "values": {"electron_frohlich_coupling": 10.4, "electron_polaron_binding_meV": null, "electron_polaron_mass_m_e": null, "hole_frohlich_coupling": 3.78, "hole_polaron_binding_meV": 313, "hole_polaron_mass_m_e": null, "mean_longitudinal_polar_phonon_meV": 78}, "structure": {"cell": {"a": 8.411, "b": 8.476, "c": 9.424, "alpha": 111.07, "beta": 107.69, "gamma": 104.98}, "sites": [["Hf", "2i", 0.1209, 0.3688, 0.0363], ["Hf", "2i", 0.124, 0.8671, 0.5358], ["Hf", "2i", 0.1643, 0.1606, 0.2839], ["Hf", "2i", 0.3313, 0.8396, 0.2135], ["Hf", "2i", 0.3337, 0.3446, 0.7198], ["Hf", "2i", 0.3742, 0.1289, 0.9658], ["Hf", "2i", 0.3745, 0.6322, 0.4668], ["Ti", "2i", 0.1717, 0.6536, 0.778], ["O", "2i", 0.0878, 0.8821, 0.1413], ["O", "2i", 0.0891, 0.3914, 0.6436], ["O", "2i", 0.0993, 0.3963, 0.266], ["O", "2i", 0.1119, 0.9006, 0.7664], ["O", "2i", 0.1325, 0.0999, 0.4898], ["O", "2i", 0.1333, 0.595, 0.9847], ["O", "2i", 0.2387, 0.6975, 0.6185], ["O", "2i", 0.244, 0.2041, 0.1148], ["O", "2i", 0.2573, 0.7997, 0.391], ["O", "2i", 0.2608, 0.303, 0.8926], ["O", "2i", 0.3617, 0.8979, 0.0081], ["O", "2i", 0.3671, 0.4058, 0.5154], ["O", "2i", 0.3897, 0.1007, 0.7346], ["O", "2i", 0.3894, 0.6017, 0.2362], ["O", "2i", 0.4049, 0.6212, 0.8593], ["O", "2i", 0.4131, 0.1202, 0.3599]], "relaxed_in": "r²SCAN", "starting_structure": "an ordered model of a disordered alloy, made by putting other elements into a structure from the Materials Project or the Crystallography Open Database and relaxing it with the learned potential PET-OMat"}, "ground_state": {"method": "r²SCAN", "program": "dft", "energy_above_hull_meV_per_atom": 16, "magnetic_order": "none"}, "notes_on_the_results": {"notes": ["ε∞ is 4.79 and ε₀ is 20.4, and 1/ε∞ − 1/ε₀, as a mean over directions, is 0.159. The longitudinal polar modes that screen most lie between 57 and 98 meV.", "Electrons: the conductivity mass is 66, and α uses ⟨√m⟩² = 24. Summed over the polar modes, α is 10.37, and with a mean phonon of 78 meV the length √(ħ/2mω) is 1.4 Å. The polaron is bound by 1120 meV, and its mass is 11000. With the band's anisotropy, the coupling adds to the polaron's mass, to first order, as α = 11.52 would in a round band. By direction and band, the masses run from about 16 to 78 or more, so one mass stands for them only roughly. The polaron's binding and mass count as no value, since so strongly coupled a carrier may well trap itself and hop, which a large polaron's model doesn't describe. Many carriers would lie further from the edge than the band was followed, so the conductivity mass and the polaron's mass are rough.", "Holes: the conductivity mass is 2.7, and α uses ⟨√m⟩² = 3.2. Summed over the polar modes, α is 3.78, and with a mean phonon of 78 meV the length √(ħ/2mω) is 3.9 Å. The polaron is bound by 313 meV, and its mass is 7.8. With the band's anisotropy, the coupling adds to the polaron's mass, to first order, as α = 4.57 would in a round band. By direction and band, the masses run from about 1.5 to 15 or more, so one mass stands for them only roughly. So heavy a carrier, with so short a length, may really be a small polaron, which this model doesn't describe. The conductivity mass and the polaron's mass are unsure, since they depend on how the band is interpolated and averaged between the calculated directions. The band is no ellipsoid, and by a rough estimate its warping could change the polaron's mass by over a fifth. So the polaron's mass counts as no value.", "Each band within 0.12 eV of an edge is calculated out to 0.4 Å⁻¹ from it, and interpolated smoothly between the calculated directions. The conductivity mass is from the carriers' mean squared speed in those bands, by Boltzmann's weights. Their kT is set to two fifths of the phonons' energy, so that a parabolic band's current would be carried at that energy.", "For the coupling and the range of masses, a band is taken as a parabola in each direction, which understates α and the polaron's mass where it flattens further out. Where it doesn't reach the phonons' energy, the parabola is fitted where it comes nearest to that, and is rough. In the coupling, a split-off band counts by its Boltzmann factor at 300 K, or is left out if it's over 0.04 eV away and flat in some direction. A polaron's mass is the conductivity mass times the factor that Feynman's whole solution gives for the ellipsoid that best fits its band."]}, "run_times": {"this_property": ["r²SCAN DFPT Γ-point phonons, permittivity and Born charges with their ground state (48 atoms, 3×3×3 k-mesh, 3×3×3 k-mesh for the density and further k-points of its own for the field's response): 8.4 min on 16 vCPUs (Intel Xeon).", "r²SCAN single point with band energies, 5 runs (48 atoms, 3×3×3 k-mesh): from 25 s (bands at 15 k-points) to 3.1 min (bands at 190 k-points) on 16 vCPUs, summing to 7.2 min.", "r²SCAN single point with band energies, 3 runs (48 atoms, 3×3×3 k-mesh, bands at 15 k-points): 2.1 to 3.4 min each on 4 vCPUs (Intel Xeon), summing to 7.9 min.", "Together these used 4.7 vCPU-hours."]}}